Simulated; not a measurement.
{"property": "how strain changes a hop's barrier", "host": "zinc-blende ZnSe", "formula": "ZnSe", "defect": "an interstitial Ga", "symbol": "Ga_i", "method": "Plane-wave PAW DFT, in a supercell of 256 sites with one k-point away from Γ, Gaussian smearing of 0.01 eV and no symmetry, at 0 K and without vibrations, dispersion or spin–orbit coupling. The starts are the lowest form and the highest saddle of the lowest path for long-range travel that a search with elastic bands had found in r²SCAN, without strain and with an older build. r²SCAN relaxed the atoms to 0.005 eV/Å without strain, and to 0.01 at each strain of the series. The saddle, to twice those forces, came from a minimum-mode search that tested its curvature and order once but not its ends, and was mostly followed by relaxations across that mode and our own Newton steps along it. HSE06 and PBEsol each moved the atoms again, without strain. Each method has its own lattice and elastic constants, and its cutoff's middle is 450 eV in r²SCAN, 390 eV in HSE06 and 390 eV in PBEsol. Each relaxed cell was searched for lower electronic states. A strained one starts from the unstrained structure and magnetic order, so another form may come lower under strain. Dipoles come from the stress less the perfect supercell's, averaged over the defect's own symmetry. Charged formation energies have Kumagai and Oba's correction, with r²SCAN's static permittivity and its slope in the strain. Their dipoles take the band edge's own slope, in place of the program's estimated offset. A barrier is a plain difference of energies.", "known_error": "This kind missed its check against measurements. The main methods missed five measured migration volumes, all small, by 93% of their mean size on average. Only one was in a host with a gap, germanium, where r²SCAN has the right sign but over twice the size. No saddle's anisotropy was checked. A migration volume can depend on the supercell's size, mostly in oxides and Ge. In r²SCAN a larger supercell changed 13 of 77 migration volumes by over 10% and 0.5 Å³, with a median of 19% among those. Ten of them were among the 32 in oxides, and two among the five in Ge.", "definitions": "Strain and stress are positive in tension. The conventional cell's a lies along x and its b in the plane of x and y, and tensors are listed as xx, yy, zz, yz, xz and xy. The elastic dipole is minus the formation energy's slope in the strain, with the atoms' chemical potentials fixed. The relaxation volume is that energy's slope in the pressure, where 1 Å³ is 6.24 meV/GPa. It's the crystal's change of volume at a fixed number of sites. An atom's listed neighbours are only its nearest, and may leave out bonds that are over about a tenth longer. A charged defect's values depend on where its electrons go, and have the Fermi level tied to the valence band's top unless they name the conduction band. Where a strain splits either edge, dipoles and slopes take its mean. The barrier is the saddle's energy over the lowest form's, which needn't lie beside it, and leaves out the defect's formation. The migration dipole is the saddle's less the mean over the lowest form's orientations, and a positive migration volume means that pressure raises the barrier. Under biaxial strain the crystal is a film on the named plane with a free face, and under uniaxial stress a bar along the named direction with free sides, both by linear elasticity. Slopes are for the printed orientation under each equivalent plane or direction. The series takes at each sign the one that lowers the energy most, as if the defect could turn, and does so for the form and the saddle separately, so it gives the easiest copy of this hop, which needn't be enough for long-range travel. The barrier's slopes hold only while a strain splits the lowest form's orientations by less than kT.", "notes": ["In its lowest form the added Ga has taken a site of Zn, and the atom between the sites is the Zn that it ousted.", "Another path's top lay within 0.15 eV of this saddle, and could come lower under strain.", "This charge needn't be the stable one at a given Fermi level.", "At a biaxial strain of +2% in r²SCAN, the saddle may have changed its form, as an atom moved 0.41 Å."], "host_crystal": {"space_group": "F-43m", "a_b_c_Å": {"r²SCAN": [5.667, 5.667, 5.667], "HSE06": [5.701, 5.701, 5.701], "PBEsol": [5.634, 5.634, 5.634]}, "volume_per_atom_Å3": {"r²SCAN": 22.74, "HSE06": 23.16, "PBEsol": 22.35}, "bulk_modulus_GPa": {"r²SCAN": 65, "HSE06": 62, "PBEsol": 65}, "elastic_constants_in_r²SCAN_GPa": {"C11": 90, "C12": 53, "C44": 41}, "band_gap_eV": {"r²SCAN": 1.88, "HSE06": 2.34, "PBEsol": 1.24}, "gap_under_pressure_meV_per_GPa": {"r²SCAN": 65.6, "HSE06": 72.1, "PBEsol": 60.9}}, "lowest_form": {"charge": 3, "net_spin_μB": 0, "structure_in_r²SCAN": {"point_group_within_0.04_Å": "3m", "in_words": "One Ga has 4 Se at 2.42 to 2.44 Å, and lies on a site of Zn, which in the perfect crystal has 4 neighbours at a mean 2.45 Å. One Zn lies between the sites, with 4 Se at 2.45 to 2.47 Å.", "nearest_atoms_Å": ["Zn -1.44 1.44 1.44", "Ga 1.44 -1.44 -1.44", "Se 2.83 -2.83 -2.83", "Se 0.04 -0.04 -2.86", "Se 0.04 -2.86 -0.04", "Se 2.86 -0.04 -0.04", "Se -2.85 2.85 2.85", "Se -2.84 -0.01 -0.01", "Se 0.01 2.84 -0.01", "Se 0.01 -0.01 2.84"]}, "Bader_charges_and_volumes_in_r²SCAN": "Ga +1.12 e and 14.8 Å³; Zn +0.82 e and 12.8 Å³; the perfect host's Se -0.84 e and 30.9 Å³; the perfect host's Zn +0.84 e and 14.6 Å³", "elastic_dipole_eV": {"r²SCAN": [13.3, 13.3, 13.3, 0.1, -0.1, -0.1], "HSE06": [12.7, 12.7, 12.7, 0.1, -0.1, -0.1], "PBEsol": [13.0, 13.0, 13.0, 0.1, -0.1, -0.1]}, "relaxation_volume_Å3": {"r²SCAN": 32.6, "HSE06": 32.7, "PBEsol": 31.9}, "relaxation_volume_with_the_Fermi_level_at_the_conduction_band_Å3": {"r²SCAN": 64.2, "HSE06": 67.4, "PBEsol": 61.2}}, "saddle": {"charge": 3, "net_spin_μB": 0, "structure_in_r²SCAN": {"point_group_within_0.04_Å": "1", "in_words": "One Ga lies between the sites, with 2 Se at 2.35 to 2.44 Å, 1 Se at 2.61 Å, 1 Zn at 2.78 Å and 1 Se at 2.81 Å. One Zn lies between the sites, with 3 Se at 2.30 to 2.48 Å. A site of Zn, which in the perfect crystal has 4 neighbours at a mean 2.45 Å, is empty, with 1 Se at 2.23 Å, 1 Se at 2.47 Å and 2 Se at 2.73 to 2.75 Å from its middle. The host's other largest moves are Zn by 0.37 Å, Zn by 0.33 Å, Zn by 0.33 Å and Se by 0.31 Å.", "nearest_atoms_Å": ["Zn -0.09 0.99 0.88", "Ga -0.28 -1.17 -0.87", "Se -0.97 1.30 -1.39", "Se 1.95 1.75 1.60", "Se 1.94 -1.40 -1.58", "Se -1.03 -1.24 1.45", "Se -0.99 -3.84 -1.41", "Zn 0.49 -2.74 -3.18", "Zn -2.77 -2.75 -0.05", "Zn -2.66 0.35 3.03"]}, "Bader_charges_and_volumes_in_r²SCAN": "Ga +1.03 e and 14.3 Å³; Zn +0.80 e and 15.0 Å³", "elastic_dipole_eV": {"r²SCAN": [15.9, 11.5, 16.5, 2.3, 0.3, -0.1], "HSE06": [16.0, 11.5, 16.6, 2.7, 0.1, -0.5], "PBEsol": [14.3, 11.4, 14.7, 2.0, 0.2, 0.1]}, "relaxation_volume_Å3": {"r²SCAN": 36.0, "HSE06": 37.8, "PBEsol": 33.2}, "relaxation_volume_with_the_Fermi_level_at_the_conduction_band_Å3": {"r²SCAN": 67.5, "HSE06": 72.5, "PBEsol": 62.5}}, "hop": {"largest_moves_between_its_ends": "Zn by (-2.9, 2.6, 2.9) Å and Ga by (0.0, 2.8, 0.0) Å", "barrier_eV": {"r²SCAN": 1.9, "HSE06": 1.94, "PBEsol": 1.73}, "migration_dipole_eV": {"r²SCAN": [2.6, -1.8, 3.2, 2.3, 0.3, -0.1], "HSE06": [3.2, -1.3, 3.9, 2.7, 0.1, -0.5], "PBEsol": [1.3, -1.6, 1.7, 2.0, 0.2, 0.1]}, "migration_volume_Å3": {"r²SCAN": 3.3, "HSE06": 5.0, "PBEsol": 1.2}, "slopes_of_the_barrier": {"meV_per_%_of_biaxial_strain": {"(0 0 1)": {"r²SCAN": 29, "HSE06": 25, "PBEsol": 23}, "(0 1 0)": {"r²SCAN": -79, "HSE06": -86, "PBEsol": -49}, "(1 0 0)": {"r²SCAN": 17, "HSE06": 11, "PBEsol": 15}}, "meV_per_%_of_strain_under_uniaxial_stress": {"[1 1 0]": {"r²SCAN": 15, "HSE06": 17, "PBEsol": 11}, "[1 -1 0]": {"r²SCAN": 14, "HSE06": 8, "PBEsol": 12}, "[1 0 -1]": {"r²SCAN": -37, "HSE06": -42, "PBEsol": -23}, "[0 1 1]": {"r²SCAN": -14, "HSE06": -21, "PBEsol": -12}, "[0 1 -1]": {"r²SCAN": 31, "HSE06": 33, "PBEsol": 28}, "[1 0 1]": {"r²SCAN": -42, "HSE06": -45, "PBEsol": -27}}}, "classical_rates_with_an_assumed_prefactor_of_1e13_per_s": {"at_400_°C": {"log10_of_hops_per_s": {"r²SCAN": -1.3, "HSE06": -1.5, "PBEsol": 0.1}, "factor_at_1_GPa_of_pressure": {"r²SCAN": 0.7, "HSE06": 0.58, "PBEsol": 0.88}, "range_of_the_methods_in_decades": 1.6}}}, "agreement_of_the_methods": "Each of the defect's volumes and slopes has 3 methods. Of the 14 that aren't close to zero, they agree on every sign, and their range is a median 36% of the largest size.", "series_in_r²SCAN": {"hydrostatic_pressure": {"volume_change_%": [-1.5, 0.0, 1.5], "pressure_GPa": [1.01, 0.0, -0.94], "lowest_form": {"mean_distance_from_Ga_to_its_4_nearest_Se_Å": [2.421, 2.432, 2.442]}, "saddle": {"mean_distance_from_Ga_to_its_3_nearest_Se_Å": [2.464, 2.465, 2.465]}, "barrier_eV": [1.922, 1.905, 1.881]}, "biaxial_strain_on_(0 0 1)_unless_another_is_named": {"strain_%": [-2.0, -1.0, 0.0, 1.0, 2.0], "stress_GPa": [-1.73, -0.84, 0.0, 0.78, 1.52], "volume_change_per_unit_strain": 0.83, "lowest_form": {"mean_distance_from_Ga_to_its_4_nearest_Se_Å": [2.421, 2.426, 2.432, 2.437, 2.443]}, "saddle": {"plane": ["(0 0 1)", "(0 0 1)", null, "(0 1 0)", "(0 1 0)"], "mean_distance_from_Ga_to_its_3_nearest_Se_Å": [2.447, 2.449, 2.465, 2.438, 2.432]}, "barrier_eV": [1.822, 1.871, 1.905, 1.822, 1.722]}, "uniaxial_stress_along_[1 1 0]_unless_another_is_named": {"strain_%": [-1.0, 0.0, 1.0], "stress_GPa": [-0.83, 0.0, 0.8], "volume_change_per_unit_strain": 0.42, "lowest_form": {"direction": ["[1 1 0]", null, "[1 -1 0]"], "mean_distance_from_Ga_to_its_4_nearest_Se_Å": [2.429, 2.432, 2.434]}, "saddle": {"direction": ["[0 1 -1]", null, "[1 0 1]"], "mean_distance_from_Ga_to_its_3_nearest_Se_Å": [2.463, 2.465, 2.447]}, "barrier_eV": [1.874, 1.905, 1.861]}}, "run_times": ["r²SCAN relaxation and search for lower states of the perfect supercell, in the DFT code (256 atoms): 343 s on 32 vCPUs (Intel Xeon).", "r²SCAN relaxation and search for lower states, in the DFT code (257 atoms): 608 s on 32 vCPUs (AMD EPYC 9755).", "r²SCAN relaxations and searches for lower states under strain of the perfect supercell, in the DFT code, 7 runs (256 atoms): 743 to 1,732 s each on 32 vCPUs (AMD EPYC 9755, Intel Xeon 6975P-C).", "r²SCAN relaxations and searches for lower states under strain, in the DFT code (257 atoms): 4,313 s on 32 vCPUs (AMD EPYC 9755).", "r²SCAN saddle search and search for lower states, in the DFT code (257 atoms): 2,920 s on 32 vCPUs (AMD EPYC 9755).", "r²SCAN saddle searches and searches for lower states under strain, in the DFT code (257 atoms): 7,854 s on 32 vCPUs (AMD EPYC 9755).", "HSE06 relaxation and search for lower states of the perfect supercell, in the DFT code (256 atoms): 89 s on one H100.", "HSE06 relaxation and search for lower states, in the DFT code (257 atoms): 106 s on one H100.", "HSE06 saddle search and search for lower states, in the DFT code (257 atoms): 122 s on one H100.", "PBEsol relaxation and search for lower states of the perfect supercell, in the DFT code (256 atoms): 365 s on 32 vCPUs (AMD EPYC 9755).", "PBEsol relaxation and search for lower states, in the DFT code (257 atoms): 463 s on 32 vCPUs (AMD EPYC 9755).", "PBEsol saddle search and search for lower states, in the DFT code (257 atoms): 458 s on 32 vCPUs (AMD EPYC 9755)."]}